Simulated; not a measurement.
{"material": "amorphous Y₀.₉Si₀.₁O₁.₅₅ on 4H-SiC", "family": "amorphous insulators on GaN and silicon carbide", "design": {"channel": "4H-SiC", "host": "Y", "guest": "Si", "share": 0.1, "nitrogen": 0}, "what": "one cell of amorphous Y₀.₉Si₀.₁O₁.₅₅", "formula": "Y36O62Si4", "method": "Quenched from the melt with the learned potential PET-MAD, which also gave the vibrations, and relaxed with its cell in r²SCAN (our DFT code). The gap with vibrations is from one snapshot, so its difference from the gap at rest is noisy. A gap is at Γ. It passes over one filled level for every 20 anions, and up to as many empty ones that are spread over fewer than ten atoms. The optical permittivity is from r²SCAN in VASP.", "check_against_measurements": {"summary": "Barriers for holes were compared with 18 photoemission values from three groups, mostly of simple oxides on GaN. A change of insulator within one group's values was 0.63 eV off, against 1.03 eV for predicting no change, but among the metal oxides alone it was hardly better than predicting no change. Barriers for electrons failed the same check (1.6 eV off, no better than no change), and oxynitrides, the interface's own dipole and the other properties are unchecked.", "properties": {"barrier for holes": {"bar": "missed, with an error in a change of 0.63 eV, where 0.5 was allowed and predicting no change gives 1.03", "least_change_taken_as_resolved": "0.65 eV"}}, "failed": {"barrier for electrons": "an error in a change of 1.63 eV, against a bar of 0.50 and 1.60 for predicting no change"}}, "known_limit": "Against 12 measured cases on GaN and SiC, ten of this method's conduction edges were within about 0.8 eV, as often high as low. MgO's was about 3 eV too low, and that of an oxide of Al and Ti 1.5 eV too high. So a change in the barrier for electrons between insulators was no better than predicting none.", "caveats": ["By our own rule, a cell is partly crystallised if its cations' strongest Bragg peak is over half a perfect crystal's. Glassy ones have 0.15 to 0.4 of it, and some lie between.", "The hybrid's gaps of these glasses can miss those of real films by about 2 eV either way. Silica's is 9.9 eV against a measured 8.9 (Afanas'ev and Stesmans, 2000), and MgO's barriers on GaN are 2.3 eV for holes and 0.1 for electrons, against a measured 1.2 and 2.8 (Supardan and colleagues, 2019)."], "quench_ps": 13.8, "partly_crystallised": false, "density_g_cm3": 4.772, "optical_permittivity_zz": 3.632, "gap_ev": {"r2scan": 3.968, "hse06": 4.964, "dielectric_dependent_pbe0": 5.921, "dielectric_dependent_pbe0_with_vibrations": 5.605}, "cations": {"Si": {"anions_around": 4.0, "median_bond_angstrom": 1.635}, "Y": {"anions_around": 6.222, "median_bond_angstrom": 2.287}}, "largest_force_left_ev_angstrom": 0.039, "structure_from_learned_potential": {"lattice_angstrom": [[11.449, 0.0, 0.0], [0.0, 11.449, 0.0], [0.0, 0.0, 11.449]], "sites_fractional": [["Si", 0.8889, 0.2178, 0.2531], ["Y", 0.4507, 0.0422, 0.3788], ["O", 0.8379, 0.6875, 0.4329], ["Y", 0.6637, 0.4355, 0.6615], ["Y", 0.9438, 0.5408, 0.884], ["O", 0.371, 0.9833, 0.9831], ["O", 0.7295, 0.87, 0.8638], ["Y", 0.7283, 0.0055, 0.2203], ["O", 0.2552, 0.676, 0.7743], ["O", 0.1834, 0.9582, 0.1248], ["Si", 0.2456, 0.9186, 0.0065], ["O", 0.4538, 0.4271, 0.3484], ["O", 0.6813, 0.3784, 0.3085], ["Y", 0.4468, 0.1468, 0.0681], ["Y", 0.2009, 0.5649, 0.639], ["Y", 0.0664, 0.1127, 0.8571], ["Y", 0.1348, 0.8249, 0.7431], ["Y", 0.7554, 0.4106, 0.1318], ["O", 0.5386, 0.2229, 0.395], ["O", 0.5452, 0.5693, 0.7947], ["Y", 0.4306, 0.8184, 0.1784], ["O", 0.6588, 0.3337, 0.8343], ["O", 0.8097, 0.5764, 0.2184], ["O", 0.973, 0.7365, 0.804], ["O", 0.1946, 0.4463, 0.2109], ["Y", 0.7911, 0.2055, 0.8993], ["O", 0.3075, 0.1443, 0.4622], ["O", 0.0177, 0.1567, 0.2465], ["Si", 0.5518, 0.329, 0.3029], ["O", 0.0364, 0.9869, 0.6895], ["Y", 0.2149, 0.796, 0.435], ["Y", 0.6943, 0.1623, 0.522], ["O", 0.3388, 0.8967, 0.3265], ["Y", 0.898, 0.8344, 0.9694], ["Y", 0.8025, 0.4939, 0.4067], ["O", 0.3576, 0.6434, 0.2222], ["O", 0.1574, 0.9369, 0.8984], ["O", 0.3571, 0.133, 0.2303], ["O", 0.1237, 0.9645, 0.4261], ["Y", 0.2252, 0.3572, 0.8699], ["Y", 0.697, 0.6965, 0.7923], ["O", 0.519, 0.3045, 0.166], ["O", 0.5503, 0.9831, 0.1452], ["O", 0.1044, 0.6821, 0.3076], ["Y", 0.7107, 0.841, 0.4675], ["O", 0.299, 0.622, 0.4733], ["O", 0.4088, 0.2747, 0.9072], ["O", 0.4801, 0.8412, 0.7734], ["O", 0.1005, 0.7195, 0.5809], ["O", 0.6329, 0.0017, 0.3878], ["Y", 0.1873, 0.0849, 0.5943], ["O", 0.8178, 0.1599, 0.3602], ["Y", 0.1671, 0.6442, 0.1135], ["Y", 0.5707, 0.9289, 0.9422], ["O", 0.298, 0.8927, 0.6187], ["O", 0.7908, 0.6499, 0.9548], ["Y", 0.4873, 0.6354, 0.4193], ["O", 0.6338, 0.5481, 0.5049], ["O", 0.1415, 0.2416, 0.988], ["Y", 0.9196, 0.7423, 0.2603], ["O", 0.8163, 0.5476, 0.723], ["O", 0.507, 0.8081, 0.5392], ["O", 0.3523, 0.5098, 0.9734], ["O", 0.8019, 0.0052, 0.5461], ["O", 0.7759, 0.7925, 0.6435], ["O", 0.085, 0.4591, 0.7511], ["O", 0.8042, 0.1915, 0.1389], ["Y", 0.6765, 0.6812, 0.117], ["Y", 0.9183, 0.6656, 0.6055], ["Y", 0.9512, 0.0393, 0.4416], ["Y", 0.0515, 0.3562, 0.103], ["O", 0.0992, 0.5029, 0.9966], ["O", 0.9848, 0.498, 0.4976], ["O", 0.0095, 0.7348, 0.0863], ["O", 0.2009, 0.2064, 0.7432], ["O", 0.7081, 0.1227, 0.7247], ["O", 0.6001, 0.1169, 0.9443], ["O", 0.5798, 0.7415, 0.2874], ["O", 0.5919, 0.5068, 0.0843], ["O", 0.8985, 0.03, 0.9118], ["Y", 0.9845, 0.3321, 0.6244], ["Y", 0.1456, 0.5076, 0.3847], ["Si", 0.4436, 0.8904, 0.6407], ["Y", 0.4018, 0.6828, 0.8829], ["O", 0.4861, 0.028, 0.6275], ["O", 0.937, 0.2365, 0.7843], ["O", 0.8825, 0.3825, 0.9944], ["O", 0.7891, 0.3362, 0.5539], ["O", 0.5215, 0.3018, 0.6275], ["O", 0.282, 0.7788, 0.0221], ["Y", 0.528, 0.1742, 0.7693], ["Y", 0.8313, 0.9701, 0.7273], ["O", 0.5304, 0.7565, 0.0138], ["O", 0.2232, 0.4042, 0.5299], ["Y", 0.3869, 0.4731, 0.1629], ["Y", 0.1913, 0.066, 0.274], ["Y", 0.381, 0.3104, 0.5002], ["Y", 0.5273, 0.429, 0.9242], ["O", 0.0424, 0.1867, 0.5231], ["O", 0.8568, 0.907, 0.3338], ["O", 0.9136, 0.3588, 0.2565], ["O", 0.7832, 0.8445, 0.1235]]}, "structure_after_r2scan": {"lattice_angstrom": [[11.332, 0.027, -0.07], [0.027, 11.379, -0.076], [-0.07, -0.076, 11.617]], "sites_fractional": [["Si", 0.8903, 0.2186, 0.2568], ["Y", 0.453, 0.0476, 0.3512], ["O", 0.837, 0.6854, 0.4384], ["Y", 0.6621, 0.4327, 0.6646], ["Y", 0.9374, 0.5419, 0.8827], ["O", 0.3811, 0.9749, 0.9872], ["O", 0.7298, 0.8746, 0.855], ["Y", 0.7228, 0.0163, 0.2272], ["O", 0.2547, 0.6698, 0.7744], ["O", 0.1846, 0.9613, 0.1173], ["Si", 0.2505, 0.9175, 0.004], ["O", 0.4514, 0.4285, 0.3435], ["O", 0.6818, 0.3839, 0.3073], ["Y", 0.4367, 0.1507, 0.0636], ["Y", 0.2006, 0.5625, 0.6358], ["Y", 0.0723, 0.1138, 0.8519], ["Y", 0.137, 0.8232, 0.7443], ["Y", 0.7569, 0.4107, 0.1354], ["O", 0.5414, 0.2248, 0.3864], ["O", 0.5431, 0.5611, 0.7963], ["Y", 0.4271, 0.8133, 0.1783], ["O", 0.6591, 0.3317, 0.8324], ["O", 0.8137, 0.5787, 0.2209], ["O", 0.9723, 0.7408, 0.8062], ["O", 0.1907, 0.45, 0.2075], ["Y", 0.7955, 0.2069, 0.8972], ["O", 0.3147, 0.1357, 0.4595], ["O", 0.014, 0.1458, 0.2537], ["Si", 0.5521, 0.3321, 0.2981], ["O", 0.0425, 0.9877, 0.6899], ["Y", 0.2218, 0.7965, 0.4425], ["Y", 0.6918, 0.1626, 0.5253], ["O", 0.332, 0.8994, 0.3204], ["Y", 0.8933, 0.8391, 0.9689], ["Y", 0.8033, 0.4904, 0.4136], ["O", 0.3529, 0.6431, 0.2205], ["O", 0.1688, 0.941, 0.8927], ["O", 0.3403, 0.1524, 0.2217], ["O", 0.1217, 0.9596, 0.4285], ["Y", 0.2262, 0.362, 0.8667], ["Y", 0.6861, 0.7031, 0.7854], ["O", 0.5214, 0.3064, 0.1623], ["O", 0.5356, 1.0, 0.1686], ["O", 0.1076, 0.6799, 0.3123], ["Y", 0.7067, 0.841, 0.467], ["O", 0.301, 0.6182, 0.4729], ["O", 0.4087, 0.2734, 0.9037], ["O", 0.4876, 0.8155, 0.7672], ["O", 0.1005, 0.7198, 0.5821], ["O", 0.6308, 0.0058, 0.3959], ["Y", 0.192, 0.0819, 0.5924], ["O", 0.8148, 0.1642, 0.3612], ["Y", 0.1605, 0.649, 0.1171], ["Y", 0.5933, 0.9294, 0.9683], ["O", 0.2993, 0.8842, 0.6207], ["O", 0.7877, 0.6577, 0.9525], ["Y", 0.4885, 0.6318, 0.4174], ["O", 0.6317, 0.544, 0.5081], ["O", 0.1446, 0.2469, 0.9831], ["Y", 0.9256, 0.7362, 0.2752], ["O", 0.8124, 0.5501, 0.724], ["O", 0.5067, 0.8055, 0.5356], ["O", 0.3522, 0.5054, 0.9732], ["O", 0.8047, 0.0036, 0.5445], ["O", 0.7728, 0.7923, 0.6413], ["O", 0.0843, 0.4623, 0.7499], ["O", 0.8042, 0.1952, 0.1433], ["Y", 0.6805, 0.6834, 0.1162], ["Y", 0.9173, 0.6651, 0.6104], ["Y", 0.9501, 0.0394, 0.438], ["Y", 0.0513, 0.3589, 0.0983], ["O", 0.0933, 0.5095, 0.9977], ["O", 0.9896, 0.4975, 0.5016], ["O", 0.9977, 0.7442, 0.0987], ["O", 0.2031, 0.2089, 0.7389], ["O", 0.7144, 0.1236, 0.7251], ["O", 0.6021, 0.1183, 0.9508], ["O", 0.5804, 0.7413, 0.2869], ["O", 0.5958, 0.5101, 0.0847], ["O", 0.9039, 0.0321, 0.9076], ["Y", 0.9886, 0.3304, 0.6253], ["Y", 0.1486, 0.503, 0.3842], ["Si", 0.4466, 0.8802, 0.6451], ["Y", 0.4017, 0.6805, 0.8845], ["O", 0.4865, 0.0178, 0.6524], ["O", 0.9411, 0.2411, 0.7845], ["O", 0.8798, 0.3838, 0.9945], ["O", 0.7916, 0.3373, 0.5549], ["O", 0.5296, 0.2873, 0.6212], ["O", 0.2773, 0.7751, 0.021], ["Y", 0.5313, 0.1678, 0.7729], ["Y", 0.8351, 0.9696, 0.7242], ["O", 0.5276, 0.7556, 0.0195], ["O", 0.2278, 0.3998, 0.528], ["Y", 0.3817, 0.4711, 0.1599], ["Y", 0.1898, 0.058, 0.2738], ["Y", 0.3863, 0.3042, 0.4959], ["Y", 0.5305, 0.4267, 0.9268], ["O", 0.044, 0.1831, 0.5234], ["O", 0.8485, 0.904, 0.3252], ["O", 0.9212, 0.359, 0.2587], ["O", 0.7454, 0.8741, 0.0945]]}, "run_times": ["r²SCAN and HSE06 on the channel's crystal in our DFT code (8 atoms): 8 s on 16 vCPUs (Intel Xeon).", "melt, quench and vibrations of the glass with PET-MAD, 6 runs (102 atoms): 940 to 2,115 s each on 4 vCPUs (AMD EPYC, Intel Xeon).", "r²SCAN relaxation of the glass in our DFT code, 6 runs (102 atoms): 167 to 469 s each on 16 vCPUs (AMD EPYC, Intel Xeon).", "levels of the glass in our DFT code, once with HSE06 and twice with dielectric-dependent PBE0, 6 runs (102 atoms): 212 to 444 s each on 16 vCPUs (AMD EPYC, Intel Xeon).", "melt and quench of the insulator on the channel with PET-MAD, 10 runs (277 atoms): 770 to 5,447 s each on 16 vCPUs (AMD EPYC, Intel Xeon).", "r²SCAN relaxation of the stack in our DFT code, 10 runs (373 atoms): 178 to 652 s each on 16 vCPUs (AMD EPYC, Intel Xeon)."]}